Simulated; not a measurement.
{"formula": "RbMnScF6", "space_group": "P312", "property": "relaxed structure and formation energy", "method": {"name": "r²SCAN+U (U = 1.7 eV on Mn)", "program": "dft", "known_error": "On oxides and halides with a U in our tests, it missed measured formation enthalpies by 0.03 eV per atom and volumes by 1% on average. Its competing phases and elements may have used any of our builds. Put on one zero, their energies agreed within 0.13 meV per atom in nine of ten, but about one magnetic run in fifty ended in another state."}, "notes": ["A learned potential took the relaxation's first steps, and DFT finished it. No distortion of lower symmetry was looked for, except any that an order of spins or orbitals brings, so the crystal may be unstable against one.", "The hull is built from a list of measured and predicted phases of these elements, in the same method. Most of those were relaxed by a learned potential and then loosely by DFT, which in a few left the potential's cell as it was.", "The energies of the metals with a U, and of O₂, F₂ and Cl₂, each have a shift that is fitted to measured formation enthalpies.", "In our tests on fluorides of Cr and Co, the method favoured the metal's higher valence by about 0.2 eV per metal atom, which bears on the energy above the hull.", "The formation energy is relative to bcc Rb, Mn's fitted energy, hcp Sc (ferromagnetic in r²SCAN, unlike the real metal; the moments lower that metal by about 40 meV per Sc atom) and F₂'s fitted energy.", "Our list of phases has no other structure of this formula, so none was compared.", "In our tests on five chlorides and bromides, the gap in r²SCAN with a U was up to 1.5 eV too narrow. We have tested no fluoride, whose gap may be several eV too narrow.", "r²SCAN+U can choose the wrong magnetic order, or give one to a crystal that really has none."], "caution": "Some of these results are doubtful; see the notes after them.", "structure": {"cell": {"a": 5.619, "c": 5.906}, "sites": [["Rb", "1a", 0, 0, 0], ["Mn", "1d", "1/3", "2/3", 0.5], ["Sc", "1f", "2/3", "1/3", 0.5], ["F", "6l", 0.3916, 0.0134, 0.6897]], "relaxed_in": "r²SCAN+U (U = 1.7 eV on Mn)", "before_relaxation": {"source": "a calculated one from the Alexandria database", "space_group": "P312", "cell": {"a": 5.695, "c": 5.945}, "sites": [["Rb", "1a", 0, 0, 0], ["Mn", "1d", "1/3", "2/3", 0.5], ["Sc", "1f", "2/3", "1/3", 0.5], ["F", "6l", 0.3924, 0.0142, 0.6902]]}}, "values": {"formation_energy_eV_per_atom": -3.563, "energy_above_hull_meV_per_atom": 40, "band_gap_eV": 4.49, "gap_is_direct": true, "least_direct_gap_eV": 4.49, "density_g_per_cm3": 3.08, "volume_Å3_per_atom": 17.94, "magnetic_order": "ferromagnetic", "kind_of_order_is_decided_in_this_method": false, "net_moment_μB_per_formula_unit": 5.0, "dimensions_of_bonding": 3, "is_polar": false, "nearest_neighbours_Å": {"Sc–F": 2.02, "Mn–F": 2.13, "Rb–F": 2.84}, "neighbours": {"Rb": "6 F at 2.84 Å [RbF₆ octahedron, angles 83 to 99°]", "Mn": "6 F at 2.13 Å [MnF₆ octahedron, angles 75 to 97°]", "Sc": "6 F at 2.02 Å [ScF₆ octahedron, angles 79 to 97°]", "F": "1 Sc at 2.02 Å, 1 Mn at 2.13 Å (Sc–F–Mn 103°) and 1 Rb at 2.84 Å"}, "shortest_distances_of_other_pairs_Å": {"Mn–Sc": 3.24}, "lowest_mixture_of_other_formulas": [{"formula": "RbSc2F7", "space_group": "Cmmm", "share_of_atoms": 0.556, "formation_energy_eV_per_atom": -4.078, "structure_is_by_analogy": true}, {"formula": "RbMnF3", "space_group": "Pm-3m", "share_of_atoms": 0.278, "formation_energy_eV_per_atom": -3.043, "structure_is_from": "the Materials Project"}, {"formula": "MnF2", "space_group": "P4_2/mnm", "share_of_atoms": 0.167, "formation_energy_eV_per_atom": -2.953, "structure_is_from": "the Materials Project"}], "energy_above_that_mixture_meV_per_atom": 40}, "notes_on_the_results": {"notes": ["The lowest orders that were compared lie within 1 meV per magnetic atom of each other, so in this method the crystal would order only below about 10 K, if at all, unless other pairs of spins couple more strongly.", "Through its 6 F, Mn shares edges with 3 Sc. Through its 6 F, Sc shares edges with 3 Mn. That count leaves out Rb.", "The magnetic order is undecided, since the lowest states are too close to rank with confidence.", "The gap depends on the order: in r²SCAN+U and on the same k-points, another state, with opposed spins and no net moment, has a gap that is 0.15 eV wider.", "Occupations of the d shells' natural orbitals, out of 1 for each spin, with U = 1.7 eV on Mn: Mn, majority 1.00 × 3, 0.99 × 2 and minority 0.07 × 2, 0.03 × 2, 0.02.", "The band gap is direct, at Γ. Both edges of the gap belong to the majority spin. The valence bands are as high at a point near k = (0, 0, 0.19), to within 0.01 eV. Here k is in the reciprocal axes of the conventional cell."]}, "run_times": {"relaxation_and_ground_state": ["The learned potential PET-OMat, first guess at the structure, which DFT may not use (9 atoms): 9 s on 4 vCPUs (Intel Xeon).", "r²SCAN+U single point, 7 runs (spin-polarised): from 7 s (9 atoms, 4×4×4 k-mesh) to 37 s (9 atoms, 392 k-points) on 4 vCPUs (Intel Xeon), summing to 2.2 min.", "r²SCAN+U single point (18 atoms, 196 k-points, spin-polarised): 15 s on 16 vCPUs (Intel Xeon).", "r²SCAN+U relaxation (9 atoms, 4×4×4 k-mesh, spin-polarised, 5 steps): 33 s on 4 vCPUs (Intel Xeon).", "r²SCAN+U single point with band energies (9 atoms, 392 k-points, bands at 67 k-points, spin-polarised): 16 s on 16 vCPUs (Intel Xeon).", "r²SCAN+U single point with band energies (9 atoms, 392 k-points, bands at 9 k-points, spin-polarised): 53 s on 4 vCPUs (Intel Xeon).", "Together these used 24 vCPU-minutes."]}}